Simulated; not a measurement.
{"formula": "KScCrBr6", "space_group": "C2/c", "property": "relaxed structure and formation energy", "method": {"name": "r²SCAN+U+rVV10 (U = 1 eV on Cr)", "program": "dft", "known_error": "On oxides and halides with a U in our tests, it missed measured formation enthalpies by 0.03 eV per atom and volumes by 2% on average. Its competing phases and elements may have used any of our builds. Put on one zero, their energies agreed within 0.13 meV per atom in nine of ten, but about one magnetic run in fifty ended in another state."}, "notes": ["A learned potential took the relaxation's first steps, and DFT finished it. No distortion of lower symmetry was looked for, except any that an order of spins or orbitals brings, so the crystal may be unstable against one.", "The hull is built from a list of measured and predicted phases of these elements, in the same method. Most of those were relaxed by a learned potential and then loosely by DFT, which in a few left the potential's cell as it was.", "The energies of the metals with a U, and of O₂, F₂ and Cl₂, each have a shift that is fitted to measured formation enthalpies.", "A label such as Br1 counts that element's sites, in the structure's order.", "Our list of phases has no other structure of this formula, so none was compared.", "In our tests on five chlorides and bromides, the gap in r²SCAN with a U was up to 1.5 eV too narrow.", "r²SCAN+U+rVV10 can choose the wrong magnetic order, or give one to a crystal that really has none.", "With a U, an order of the d orbitals can distort a crystal far more than it really does."], "caution": "Some of these results are doubtful; see the notes after them.", "values": {"formation_energy_eV_per_atom": -1.613, "energy_above_hull_meV_per_atom": 28, "band_gap_eV": 1.36, "gap_is_direct": false, "least_direct_gap_eV": 1.41, "density_g_per_cm3": 3.57, "volume_Å3_per_atom": 31.79, "magnetic_order": "ferromagnetic", "kind_of_order_is_decided_in_this_method": false, "net_moment_μB_per_formula_unit": 4.0, "dimensions_of_bonding": 3, "is_polar": false, "nearest_neighbours_Å": {"Cr–Br": 2.56, "Sc–Br": 2.58, "K–Br": 3.2}, "neighbours": {"K": "6 Br (2 at 3.20 and 4 at 3.22 Å) [KBr₆ octahedron, angles 83 to 97°]", "Sc": "6 Br (2 at 2.58 and 4 at 2.69 Å) [ScBr₆ octahedron, angles 81 to 102°]", "Cr": "6 Br (2 at 2.56, 2 at 2.58 and 2 at 2.90 Å) [CrBr₆ octahedron, uneven bonds, angles 82 to 98°]", "Br1": "1 Cr at 2.56 Å, 1 Sc at 2.69 Å (Cr–Br–Sc 97°) and 1 K at 3.22 Å", "Br2": "1 Sc at 2.58 Å, 1 Cr at 2.90 Å and 1 K at 3.20 Å", "Br3": "1 Cr at 2.58 Å, 1 Sc at 2.69 Å (Cr–Br–Sc 98°) and 1 K at 3.22 Å"}, "shortest_distances_of_other_pairs_Å": {"Sc–Cr": 3.92}, "lowest_mixture_of_other_formulas": [{"formula": "K3ScBr6", "space_group": "P2_1/c", "share_of_atoms": 0.37, "formation_energy_eV_per_atom": -2.0, "structure_is_by_analogy": true}, {"formula": "CrBr2", "space_group": "C2/m", "share_of_atoms": 0.333, "formation_energy_eV_per_atom": -0.964, "structure_is_from": "the Materials Project"}, {"formula": "ScBr3", "space_group": "R-3", "share_of_atoms": 0.296, "formation_energy_eV_per_atom": -1.954, "structure_is_by_analogy": true}], "energy_above_that_mixture_meV_per_atom": 28}, "structure": {"cell": {"a": 7.055, "b": 11.574, "c": 14.032, "beta": 92.73}, "sites": [["K", "4a", 0, 0, 0], ["Sc", "4e", 0, 0.3346, 0.25], ["Cr", "4e", 0, 0.6731, 0.25], ["Br", "8f", 0.1238, 0.4884, 0.8605], ["Br", "8f", 0.1739, 0.1935, 0.3667], ["Br", "8f", 0.1849, 0.1738, 0.8507]], "relaxed_in": "r²SCAN+U+rVV10 (U = 1 eV on Cr)", "before_relaxation": {"source": "a calculated one from the Alexandria database", "space_group": "P-31c", "cell": {"a": 6.922, "c": 14.728}, "sites": [["K", "2b", 0, 0, 0], ["Sc", "2c", "1/3", "2/3", 0.25], ["Cr", "2d", "2/3", "1/3", 0.25], ["Br", "12i", 0.0007, 0.3721, 0.646]]}}, "notes_on_the_results": {"notes": ["The crystal's relaxation began in space group P-31c with 18 atoms in the primitive cell, and didn't keep that symmetry.", "Through its 6 Br, Sc shares edges with 3 Cr. Through its 6 Br, Cr shares edges with 3 Sc. That count leaves out K.", "The formation energy is relative to bcc K, hcp Sc (ferromagnetic in r²SCAN+rVV10, unlike the real metal; the moments lower that metal by about 40 meV per Sc atom), Cr's fitted energy and solid Br₂.", "The magnetic order is undecided, since the lowest states are too close to rank with confidence.", "Occupations of the d shells' natural orbitals, out of 1 for each spin, with U = 1 eV on Cr: Cr, majority 0.99 × 3, 0.98, 0.30 and minority 0.17, 0.09, 0.05, 0.03 × 2.", "The electrons with a U may settle in several states, and this is the lowest that a search found in this cell. The orbitals with a U have less symmetry than the starting structure, and the atoms were free to follow.", "The band gap is indirect, from Γ to the zone-boundary point k = (0, 1, 0). Both edges of the gap belong to the majority spin. The least direct gap within one spin lies at the zone-boundary point k = (0, 1, 0). Here k is in the reciprocal axes of the conventional cell."]}, "run_times": {"relaxation_and_ground_state": ["The learned potential PET-OMat, first guess at the structure, which DFT may not use (18 atoms): 7 s on 4 vCPUs (AMD EPYC).", "r²SCAN+U+rVV10 single point (18 atoms, 32 k-points, spin-polarised): 48 s on 16 vCPUs (Intel Xeon).", "r²SCAN+U+rVV10 search for the lowest filling of the orbitals, 3 runs (18 atoms, 9 k-points, spin-polarised, light settings): 41 s to 8.7 min each on 4 vCPUs (Intel Xeon), summing to 13 min.", "r²SCAN+U+rVV10 single point, 24 runs (spin-polarised): from 7 s (18 atoms, 16 k-points, light settings) to 4.5 min (72 atoms, 36 k-points) on 16 vCPUs (Intel Xeon), summing to 14 min.", "r²SCAN+U+rVV10 single point, 2 runs (18 atoms, 8 k-points, spin-polarised, light settings): 13 to 28 s each on 4 vCPUs (Intel Xeon).", "r²SCAN+U+rVV10 relaxation, 2 runs (18 atoms, spin-polarised): 34 s (16 k-points, 7 steps) and 76 s (48 k-points, 8 steps) on 16 vCPUs (Intel Xeon).", "r²SCAN+U+rVV10 single point with band energies, 2 runs (18 atoms, 144 k-points, spin-polarised): 31 s (bands at 12 k-points) and 66 s (bands at 56 k-points) on 16 vCPUs (Intel Xeon).", "Together these used 5.9 vCPU-hours."]}}